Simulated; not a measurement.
{"material": "amorphous Al₆₀Y₄₀ oxide", "family": "amorphous high-κ oxides", "design": {"base": "Al", "second": "Y", "second_percent": 40, "third": null, "third_percent": 0, "fourth": null, "fourth_percent": 0, "nitrogen": 0}, "nominal_atomic_percent": {"Al": 24.0, "O": 60.0, "Y": 16.0}, "method": "The learned potential PET-MAD-S 1.6 cooled 6 melts of about 100 atoms (starting temperature 3200 to 4100 K) at 70 to 89 K/ps, with its pressure corrected to DFT's, to 45% of their starting temperature, and then to 300 K in a few ps. r²SCAN+rVV10 then relaxed each glass's atoms and volume at 0 K. Springs kept the hot anions from pairing. So fast a quench leaves more disorder than a real glass has, and the composition may really crystallise or unmix. VASP then calculated the cells in r²SCAN+rVV10 at one k-point, without spin. A cell counts as relaxed if no force is over 0.15 eV/Å. A learned potential proposes how the ions follow a strain or a field, and directions in which it slides are pinned. That can leave one cell's modulus a fifth too high. The moduli are Voigt's averages, an upper bound. Neighbours are counted within 1.32 times the cation's usual distance to its three nearest anions, and their means are over the cations. The mean bond length averages each kind of bond's median. The formation energy is from the elements' crystals and molecules, whose runs had their own cutoff and k-meshes, with no correction. The electrons' responses are plain r²SCAN's. The spectrum is of independent electrons on a finer mesh, with the empty bands raised by HSE06's shift. Tauc's line is fitted where α is 30,000 to 200,000 per cm, and no gap is given where it ends well below the cells' lowest transitions. The index is at 633 nm, from ε∞ in a finite field, with that spectrum's dispersion.", "check_against_measurements": {"summary": "Against measurements on dense films and bulk glasses of oxides and oxynitrides, this method's mean error, and its root-mean-square error in a change, were: density 1% low and 5% (45 cases); Young's modulus 18% low and 21% (29 cases); index 1% high and 3% (34 cases); dielectric constant κ 3% low and 37% (76 cases); Tauc gap 13% low and 23% (31 cases, and 1 with no value). Over amorphous materials of all sorts, they were 1% high and 2% for 50 bond lengths, and 1% high and 13% for 53 coordination numbers. No formation energy or thermal conductivity was compared.", "properties": {"density": {"bar": "met", "least_change_taken_as_resolved": "12%"}, "Young's modulus": {"bar": "missed, with an error in a change of 21% (23% among films), against a bar of 11% and 64% for predicting no change", "least_change_taken_as_resolved": "26%"}, "refractive index": {"bar": "missed, with an error in a change of 4.1% among films, against a bar of 3.5% and 19% for predicting no change", "least_change_taken_as_resolved": "7%"}, "dielectric constant κ": {"bar": "missed, with an error in a change of 37% (45% among films), against a bar of 15% and 90% for predicting no change", "least_change_taken_as_resolved": "57%"}, "Tauc gap": {"bar": "missed, with an error in a change of 23%, against a bar of 9% and 39% for predicting no change", "least_change_taken_as_resolved": "26%"}, "mean bond length": {"bar": "missed, with an error in a change of 2.7% among films, against a bar of 2% and 22% for predicting no change", "least_change_taken_as_resolved": "4%"}, "mean coordination number": {"bar": "missed, with an error in a change of 13% (15% among films), against a bar of 10% and 69% for predicting no change", "least_change_taken_as_resolved": "17%"}}}, "density_g_per_cm3": {"mean": 4.041, "standard_error": 0.024, "cells": 6}, "youngs_modulus_gpa": {"mean": 121.314, "standard_error": 4.099, "cells": 6}, "refractive_index": {"mean": 1.808, "standard_error": 0.005, "cells": 4}, "static_dielectric_constant": {"mean": 13.259, "standard_error": 0.385, "cells": 4}, "tauc_gap_ev": {"mean": 5.634, "standard_error": 0.099, "cells": 4}, "mean_coordination": {"mean": 5.254, "standard_error": 0.037, "cells": 6}, "mean_bond_length_angstrom": {"mean": 2.054, "standard_error": 0.006, "cells": 6}, "formation_energy_ev_per_atom": {"mean": -3.489, "standard_error": 0.005, "cells": 6}, "reuss_lower_bound_on_youngs_modulus_gpa": 111.132, "neighbours": {"Al": {"O": {"number": 4.375, "median_distance_angstrom": 1.783}}, "O": {"Al": {"number": 1.75, "median_distance_angstrom": 1.783}, "Y": {"number": 1.753, "median_distance_angstrom": 2.325}}, "Y": {"O": {"number": 6.573, "median_distance_angstrom": 2.325}}}, "spectrum": {"note": "Near and below the gap it includes the defect states that so fast a quench leaves.", "photon_energy_ev": [4.6, 5.1, 5.6, 6.1, 6.6, 7.1, 7.6, 8.1, 8.6], "epsilon_2": [0.0, 0.001, 0.039, 0.142, 0.385, 0.873, 1.477, 2.13, 2.841]}, "notes_on_the_results": {"remarks": ["HSE06's highest filled and lowest empty levels at Γ, which may be a defect's, lie 5.33, 5.11, 5.38, 5.20 eV apart in the cells. It puts the six levels on each side of the gap 1.14 eV further apart, on average, than r²SCAN does.", "Tauc's line is fitted to the cells' mean r²SCAN spectrum of independent electrons, raised by that much, where α is 30,000 to 200,000 cm⁻¹. α first reaches 10,000 cm⁻¹ at 5.75 eV and 100,000 cm⁻¹ at 6.95 eV.", "The cells' own indices are 1.805, 1.808, 1.820, 1.798, and those cells' mean density is 4.066 g/cm³."]}, "run_times": ["melt and quench on the learned potential PET-MAD-S 1.6 (with VASP's single points, to correct its pressure), 6 runs (100 atoms): 3,763 to 8,430 s each on 4 vCPUs (AMD EPYC, Intel Xeon).", "r²SCAN+rVV10 relaxation in VASP, 6 runs (100 atoms): 219 to 526 s each on 16 vCPUs (AMD EPYC, Intel Xeon).", "r²SCAN response to a field in VASP, 4 runs (100 atoms): 1,096 to 1,952 s each on 16 vCPUs (AMD EPYC, Intel Xeon).", "r²SCAN+rVV10 force constants in VASP, 4 runs (100 atoms): 357 to 592 s each on 16 vCPUs (AMD EPYC, Intel Xeon).", "r²SCAN+rVV10 elastic constants in VASP, 6 runs (100 atoms): 627 to 1,098 s each on 16 vCPUs (AMD EPYC, Intel Xeon).", "HSE06 levels in VASP, 4 runs (100 atoms): 173 to 287 s each on 16 vCPUs (AMD EPYC, Intel Xeon).", "r²SCAN optical spectrum in VASP, 4 runs (100 atoms): 446 to 1,291 s each on 16 vCPUs (AMD EPYC, Intel Xeon)."]}